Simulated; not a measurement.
{"formula": "MgNiSb", "space_group": "F-43m", "property": "Bader charges", "method": {"name": "r²SCAN, with Bader's analysis of the density", "program": "our DFT code", "known_error": "In our tests on over 100 crystals, our DFT code's and VASP's mean charges of an element differed by 0.01 e in the median, and by about 0.3 e at most, in perchlorates, where our DFT code's match a calculation with all the electrons."}, "notes": ["A Bader charge is not an oxidation state: in a salt it's usually smaller, and in an alloy it also counts how the atoms share the space.", "Our own script averages the atoms' charges, and gives any maximum of the density on a bond between two like atoms of a non-metal or metalloid to those atoms.", "Electrons between the atoms, as in an electride, count as an atom's unless the density has a maximum there.", "The values leave out spin–orbit coupling."], "structure": {"cell": {"a": 6.033}, "sites": [["Mg", "4a", 0, 0, 0], ["Ni", "4c", 0.25, 0.25, 0.25], ["Sb", "4b", 0.5, 0.5, 0.5]], "relaxed_in": "r²SCAN", "starting_structure": "a calculated one from the Materials Project"}, "values": {"mean_charges_e": {"Mg": 1.6, "Ni": -0.9, "Sb": -0.69}, "mean_basin_volumes_Å3": {"Mg": 6.0, "Ni": 18.6, "Sb": 30.4}}, "ground_state": {"method": "r²SCAN", "program": "our DFT code", "energy_above_hull_meV_per_atom": 0, "magnetic_order": "none"}, "run_times": {"this_property": ["Our DFT code, r²SCAN single point with Bader charges (3 atoms, 16×16×16 k-mesh): 12 s on 4 vCPUs (Intel Xeon)."]}}